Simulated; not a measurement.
{"title": "On fluorinated α-Al₂O₃(0001), with 15.3 F per nm², AlCl(CH₃)₂ hands one Cl to one Al atom, and leaves with one of the surface's halogen atoms", "sort": "barrier of a ligand exchange", "process": "A model of a step in thermal atomic layer etching. Materials and reagents are varied systematically, so this pair needn't be a known or workable etch.", "equation": "F* + AlCl(CH₃)₂ → Cl* + AlF(CH₃)₂", "notation": "A star marks what is bound to the surface. Each gas is the one written molecule, though some would condense or form dimers, as those of Al and Ga do strongly.", "surface": "fluorinated α-Al₂O₃(0001), with 15.3 F per nm². The reacting atom is one of the top Al atoms, chosen for its bonds to F. It starts with 3 O and 3 F as neighbours, of which no F is terminal. Only paths that hand the ligand to that atom were searched.", "series": [{"series": "On fluorides and fluorinated surfaces, AlCl(CH₃)₂ hands one Cl to a metal atom, and leaves with one of the surface's halogen atoms", "what_changes": "the surface", "here": "fluorinated α-Al₂O₃(0001), with 15.3 F per nm²"}, {"series": "On surfaces of Al₂O₃ that end in a halide, AlCl(CH₃)₂ hands one Cl to a metal atom, and leaves with one of the surface's halogen atoms", "what_changes": "the face or the site", "here": "fluorinated α-Al₂O₃(0001), with 15.3 F per nm²"}, {"series": "On fluorinated α-Al₂O₃(0001), with 15.3 F per nm², a reagent hands one Cl to one Al atom, and leaves with one of the surface's halogen atoms", "what_changes": "the reagent", "here": "AlCl(CH₃)₂"}, {"series": "On fluorinated α-Al₂O₃(0001), with 15.3 F per nm², a compound of Al hands one Cl to one Al atom, and leaves with one of the surface's halogen atoms", "what_changes": "the ligands that stay", "here": "AlCl(CH₃)₂"}, {"series": "On fluorinated α-Al₂O₃(0001), with 15.3 F per nm², Al(CH₃)₂L hands one L to one Al atom, and leaves with one of the surface's halogen atoms", "what_changes": "the ligand L", "here": "Cl"}, {"series": "On fluorinated α-Al₂O₃(0001), with 15.3 F per nm², AlCl(CH₃)₂ hands one Cl after another to one Al atom", "what_changes": "the number that the atom has already", "here": 0}], "method": {"slab": "The slab was cut from the bulk crystal, with 4 Al–O₃–Al layers, of which the lowest is held. Each outer Al and its three O were replaced by three F. Its back has the same ending, which is held too. For this record DFT relaxed all but the 28 held atoms of the slab's 126 (Al₄₂O₄₂F₄₂), in a periodic cell of 12.58 by 12.58 Å at 120° (1.37 nm²) that is 22.5 Å high.", "dft": "Plane-wave PAW DFT, with a cutoff of 570 eV (around which the plane waves fade out), the Γ point alone, Gaussian smearing of 0.02 eV and a dipole correction. Each gas is one molecule in a box, at the same cutoff. Structures were converged on r²SCAN+rVV10's own forces, to 0.03 eV/Å unless a doubt says otherwise, by our optimiser, in which a learned potential only chooses the next point. Each energy is then a single point with a search for lower electronic states, magnetic ones included. The values in HSE06-D3(BJ), rev-vdW-DF2, RPBE and ωB97M-V are such single points on r²SCAN+rVV10's structures, and not those methods' own minima or saddles. RPBE has no dispersion term, so can put a state that dispersion binds, as it does a large adsorbed molecule, far too high.", "search": "Paths were searched with the potential PET-MAD (PET-MAD-S 1.6, learned from r²SCAN without spin), with D3(BJ) added. From 16 choices of reacting atoms it relaxed 207 poses with the bonds half made, tried to climb from 40 of them to saddles, and drove the bonds from 20 other starts, and found 55 paths, repeats included. The choices were of these sorts: Al goes to a bridging F of the same Al atom; Al goes to a bridging F that isn't bonded to that Al atom. 3 of the lowest paths were then tried in DFT. The record gives one that runs downhill from the gas if there is one, and otherwise the lowest, preferring those without side reactions. Each saddle has a negative curvature in DFT, and was followed down on both sides. A lower path, or another reaction altogether, may exist. Any barrier between the gas and the path's start wasn't searched for in DFT. Where a path's products lie above its saddle, it was ranked mostly by their energy in the potential. The potential also searched for deeper bound states, from about 30 starts in which the ligand had already passed. In r²SCAN+rVV10, none had a rise to the products over 0.1 eV above the path's largest.", "zero_point_terms": "They are harmonic, from the vibrations of 18 atoms at and around the reacting bonds, with all the others held.", "warnings": "The optimiser's points go through the program's interface for dynamics, which can warn of a trajectory's energy whenever the search jumps to an unrelated structure. A real change of electronic state at a given structure shows against its single point, and is then listed as a doubt."}, "known_errors": ["This sort missed our check against the temperatures at which chlorosilanes begin to exchange Cl for F on fluoride powders, which tests only an order. Over 14 cases, the path's highest point over the free reagent in r²SCAN+rVV10 put 16 of 22 like pairs (73%) in the measured order, where the mark was 75% and chance gives 50%. No other reagent or sort of surface was tested. Si(CH₃)₄, which doesn't react, lay above SiCl₄ on 5 of the 5 fluorides that have both values, where the mark was 5 of 6. No single step's measured barrier was found.", "A search with twice the effort and another seed led DFT to a highest saddle or a product over 0.1 eV lower in 8 of 28 repeated cases (by up to 1.19 eV), and to another sort of outcome in 3. On bare oxides alone, it found a lower one in 4 of 7. A finer k-mesh changed 14 cases' energies by 0.003 eV on average (0.4% of their mean size), and by at most 0.01.", "Molecules and crystals passed our check of the changes between like cases, against measured or tabulated enthalpies, which include the vibrations that these energies lack. r²SCAN+rVV10's mean errors, with their shares of the enthalpies' mean size, were 0.17 eV (5%) for 19 sublimations of halides, 0.10 eV (9%) for 13 gaseous dimers and adducts, 0.31 eV (33%) for 9 gas reactions that each exchange two to four F for Cl (half of it from InF₃ alone) and 0.33 eV (35%) for 4 reactions that form gaseous acetylacetonates. In the first two groups its values mostly lie above the enthalpies. On r²SCAN+rVV10's structures the four shares were 4, 8, 50 and 52% in HSE06-D3(BJ); 11, 10, 39 and 46% in rev-vdW-DF2; 43, 42, 41 and 53% in RPBE; 4, 5, 35 and 24% in ωB97M-V.", "Energies are electronic ones, extrapolated to no smearing, with no zero-point, thermal or entropy terms and no spin–orbit coupling. They hold for this slab and coverage, and the slab's size wasn't varied for this case."], "doubts": ["Its metal atoms are sixfold, under a closed layer of bridging F, so it's probably far less reactive than a rough fluorinated surface.", "Some of these results are doubtful; see the notes after them."], "reacting_bonds": {"site_and_mechanism": "Al goes to a bridging F of the same Al atom", "bonds_to_form": ["Cl128–Al104", "Al127–F116"], "bonds_to_break": ["Al127–Cl128"], "bonds_free_to_break_or_stay": ["F116–Al104"]}, "outcome": "One saddle was found on the path. The step's largest rise is from the path's start to the products apart.", "values": [{"quantity": "barrier", "definition": "The energy of the saddle less that of the path's start.", "eV": {"r²SCAN+rVV10": 1.43, "HSE06-D3(BJ)": 1.51, "rev-vdW-DF2": 1.32, "RPBE": 1.42, "ωB97M-V": 1.37}, "agreement": "The slab's 4 methods with dispersion span 0.19 eV, or 13% of r²SCAN+rVV10's value.", "zero_point_term_to_add_eV": {"r²SCAN+rVV10": 0.0}}, {"quantity": "saddle's energy from the gas", "definition": "The energy of the saddle less that of the reactants apart. It's negative where the saddle lies below the gas's level.", "eV": {"r²SCAN+rVV10": 1.03, "HSE06-D3(BJ)": 1.01, "rev-vdW-DF2": 0.98, "RPBE": 1.65, "ωB97M-V": 0.94}, "agreement": "The slab's 4 methods with dispersion agree on the sign, and span 0.09 eV, or 9% of r²SCAN+rVV10's value. RPBE, without dispersion, has the same sign as r²SCAN+rVV10.", "zero_point_term_to_add_eV": {"r²SCAN+rVV10": 0.03}}, {"quantity": "reverse barrier", "definition": "The energy of the saddle less that of the path's end.", "eV": {"r²SCAN+rVV10": 0.32, "HSE06-D3(BJ)": 0.33, "rev-vdW-DF2": 0.36, "RPBE": 0.61, "ωB97M-V": 0.32}, "agreement": "The slab's 4 methods with dispersion span 0.04 eV, or 12% of r²SCAN+rVV10's value.", "zero_point_term_to_add_eV": {"r²SCAN+rVV10": -0.02}}, {"quantity": "largest rise", "definition": "Each method's own largest rise from one state to a later one, between the reactants and the products, among the states that it calculated. In r²SCAN+rVV10 it's from the path's start to the products apart.", "eV": {"r²SCAN+rVV10": 3.05, "HSE06-D3(BJ)": 3.06, "rev-vdW-DF2": 2.6, "RPBE": 1.75, "ωB97M-V": 2.96}, "agreement": "The slab's 4 methods with dispersion span 0.46 eV, or 15% of r²SCAN+rVV10's value.", "zero_point_term_to_add_eV": {"r²SCAN+rVV10": -0.05}}, {"quantity": "adsorption energy", "definition": "The energy of the path's start less that of the reactants apart. It's negative where the gas binds, before it reacts. Only places near the reacting sites were searched.", "eV": {"r²SCAN+rVV10": -0.4, "HSE06-D3(BJ)": -0.51, "rev-vdW-DF2": -0.34, "RPBE": 0.23, "ωB97M-V": -0.43}, "agreement": "The slab's 4 methods with dispersion agree on the sign, and span 0.17 eV, or 42% of r²SCAN+rVV10's value. RPBE, without dispersion, has the opposite sign to r²SCAN+rVV10.", "zero_point_term_to_add_eV": {"r²SCAN+rVV10": 0.03}}, {"quantity": "reaction energy", "definition": "The energy of the products apart less that of the reactants apart. It's negative where the step releases energy. The surface after was relaxed from this path's end, and may not be in its lowest form.", "eV": {"r²SCAN+rVV10": 2.65, "HSE06-D3(BJ)": 2.55, "rev-vdW-DF2": 2.26, "RPBE": 1.75, "ωB97M-V": 2.53}, "agreement": "The slab's 4 methods with dispersion agree on the sign, and span 0.39 eV, or 15% of r²SCAN+rVV10's value. RPBE, without dispersion, has the same sign as r²SCAN+rVV10.", "zero_point_term_to_add_eV": {"r²SCAN+rVV10": -0.03}}, {"quantity": "reaction energy before anything leaves", "definition": "The energy of the path's end less that of the reactants apart.", "eV": {"r²SCAN+rVV10": 0.71, "HSE06-D3(BJ)": 0.68, "rev-vdW-DF2": 0.62, "RPBE": 1.05, "ωB97M-V": 0.62}, "agreement": "The slab's 4 methods with dispersion agree on the sign, and span 0.09 eV, or 13% of r²SCAN+rVV10's value. RPBE, without dispersion, has the same sign as r²SCAN+rVV10.", "zero_point_term_to_add_eV": {"r²SCAN+rVV10": 0.05}}, {"quantity": "desorption energy of what leaves", "definition": "The energy of the products apart less that of the path's end. It includes the surface's relaxation afterwards, and no barrier to it was searched for.", "eV": {"r²SCAN+rVV10": 1.93, "HSE06-D3(BJ)": 1.88, "rev-vdW-DF2": 1.64, "RPBE": 0.71, "ωB97M-V": 1.91}, "agreement": "The slab's 4 methods with dispersion agree on the sign, and span 0.29 eV, or 15% of r²SCAN+rVV10's value. RPBE, without dispersion, has the same sign as r²SCAN+rVV10.", "zero_point_term_to_add_eV": {"r²SCAN+rVV10": -0.08}}, {"quantity": "reaction energy once the surface has settled", "definition": "The same equation's energy, with the surface after in the lowest form that a separate search found for the ligand on that atom. It was relaxed by DFT, at a cutoff of 570 eV throughout, and no path to it was calculated. This record's doubts don't cover that form.", "eV": {"r²SCAN+rVV10": 0.93, "rev-vdW-DF2": 0.86, "RPBE": 1.09, "HSE06-D3(BJ)": 0.81, "ωB97M-V": 0.85}, "agreement": "The slab's 4 methods with dispersion agree on the sign, and span 0.12 eV, or 13% of r²SCAN+rVV10's value. RPBE, without dispersion, has the same sign as r²SCAN+rVV10."}], "rate_constants": {"about": "log₁₀ of rates in s⁻¹ over one saddle at one site, by harmonic transition-state theory. Each takes its method's energies, and r²SCAN+rVV10's quantum vibrations of the atoms that the zero-point terms cover, with those under 50 cm⁻¹ raised to that. The spread is that of the methods with dispersion. It isn't the whole error, since tunnelling, other paths, anharmonic motion and the other atoms' entropy are left out. None is given where a barrier is too low for the theory, or from a molecule that the method binds by under 3kT. They haven't been checked against measurements, and aren't rates of growth or etching.", "tables": [{"of": "From the gas over the saddle. It's for a free site and an ideal gas at 1 Torr, and holds while adsorbed molecules mostly desorb again. None is given where they would mostly fill the site. The products lie above this saddle, so the whole step can be far slower.", "rates": [{"celsius": 150, "log10_per_second": {"r²SCAN+rVV10": -12.7, "HSE06-D3(BJ)": -12.4, "rev-vdW-DF2": -12.1, "RPBE": -20.1, "ωB97M-V": -11.6}, "spread_in_decades": 1.1}, {"celsius": 250, "log10_per_second": {"r²SCAN+rVV10": -10.1, "HSE06-D3(BJ)": -9.9, "rev-vdW-DF2": -9.7, "RPBE": -16.1, "ωB97M-V": -9.3}, "spread_in_decades": 0.8}, {"celsius": 350, "log10_per_second": {"r²SCAN+rVV10": -8.4, "HSE06-D3(BJ)": -8.2, "rev-vdW-DF2": -8.0, "RPBE": -13.4, "ωB97M-V": -7.6}, "spread_in_decades": 0.8}]}, {"of": "From the path's start over the saddle. The molecule can desorb instead, so this doesn't rank gases by how readily they react. The products lie above this saddle, so the whole step can be far slower.", "rates": [{"celsius": 150, "log10_per_second": {"r²SCAN+rVV10": -4.9, "HSE06-D3(BJ)": -5.8, "rev-vdW-DF2": -3.6, "RPBE": null, "ωB97M-V": -4.1}, "spread_in_decades": 2.2}, {"celsius": 250, "log10_per_second": {"r²SCAN+rVV10": -1.6, "HSE06-D3(BJ)": -2.4, "rev-vdW-DF2": -0.5, "RPBE": null, "ωB97M-V": -1.0}, "spread_in_decades": 1.9}, {"celsius": 350, "log10_per_second": {"r²SCAN+rVV10": 0.6, "HSE06-D3(BJ)": 0.0, "rev-vdW-DF2": 1.5, "RPBE": null, "ωB97M-V": 1.1}, "spread_in_decades": 1.5}]}, {"of": "Backwards from the path's end over the saddle. The molecule can desorb instead, so this doesn't rank gases by how readily they react.", "rates": [{"celsius": 150, "log10_per_second": {"r²SCAN+rVV10": 9.1, "HSE06-D3(BJ)": 8.9, "rev-vdW-DF2": 8.5, "RPBE": 5.6, "ωB97M-V": 9.1}, "spread_in_decades": 0.6}, {"celsius": 250, "log10_per_second": {"r²SCAN+rVV10": 9.8, "HSE06-D3(BJ)": 9.6, "rev-vdW-DF2": 9.3, "RPBE": 7.0, "ωB97M-V": 9.8}, "spread_in_decades": 0.5}, {"celsius": 350, "log10_per_second": {"r²SCAN+rVV10": 10.2, "HSE06-D3(BJ)": 10.1, "rev-vdW-DF2": 9.8, "RPBE": 7.9, "ωB97M-V": 10.2}, "spread_in_decades": 0.4}]}]}, "states": {"about": "All of these are r²SCAN+rVV10's, unless a key names another method. An atom's number is its place in the cell, and a bonded neighbour is any atom within about 1.3 times the sum of the covalent radii, which at a saddle can be a mere contact. Energies count from the surface before the step, with any arriving gas far away. An imaginary wavenumber is from DFT's curvature along a direction that the optimiser's model gave, so its size is a lower limit. A slab's gap and edges are those of the whole thin slab at its k-points, surface states and underside included, so they aren't the material's own. Where a molecule has no bound empty level, its LUMO is a state of its box. The dipole is the whole cell's, and is positive where its positive end is on top. A bond is called parted once it's over a fifth longer than at first, so its atoms can still be bonded neighbours.", "in_order": [{"state": "the surface before the step", "is": "a minimum", "lengths_Å": {"F116–Al104": 1.76}, "bonded_neighbours_Å": {"Al104": "F113 1.76, F116 1.76, F120 1.76, O79 1.92, O74 1.92, O73 1.92", "F116": "Al104 1.76, Al96 1.84"}, "bader_charges_e": {"Al104": 2.62, "F116": -0.89}, "gap_eV": {"r²SCAN+rVV10": 7.71, "HSE06-D3(BJ)": 8.7}, "band_edges_from_the_vacuum_eV": {"r²SCAN+rVV10": {"highest_filled": -9.32, "lowest_empty": -1.61}, "HSE06-D3(BJ)": {"highest_filled": -10.19, "lowest_empty": -1.5}}, "dipole_e_Å": -0.04}, {"state": "the arriving gas", "is": "a molecule of AlC₂H₆Cl", "lengths_Å": {"Al127–Cl128": 2.11}, "bonded_neighbours_Å": {"Al127": "C133 1.94, C129 1.94, Cl128 2.11", "Cl128": "Al127 2.11"}, "bader_charges_e": {"Al127": 2.36, "Cl128": -0.85}, "homo_lumo_gap_eV": {"r²SCAN+rVV10": 5.82, "HSE06-D3(BJ)": 6.49}}, {"state": "the path's start", "is": "a minimum", "energy_eV": -0.4, "lengths_Å": {"Cl128–Al104": 3.74, "Al127–F116": 2.83, "Al127–Cl128": 2.12, "F116–Al104": 1.78}, "bonded_neighbours_Å": {"Al104": "F113 1.75, F120 1.75, F116 1.78, O73 1.92, O74 1.92, O79 1.93", "F116": "Al104 1.78, Al96 1.88", "Al127": "C129 1.94, C133 1.94, Cl128 2.12", "Cl128": "Al127 2.12"}, "bader_charges_e": {"Al104": 2.62, "F116": -0.9, "Al127": 2.37, "Cl128": -0.84, "sum over the atoms from the gas": 0.03}, "gap_eV": {"r²SCAN+rVV10": 5.09, "HSE06-D3(BJ)": 5.81}, "dipole_e_Å": -0.14}, {"state": "the saddle", "is": "a saddle", "energy_eV": 1.03, "lengths_Å": {"Cl128–Al104": 2.21, "Al127–F116": 1.99, "Al127–Cl128": 2.38, "F116–Al104": 1.74}, "angles_deg": {"Al127–Cl128–Al104": 83, "F116–Al104–Cl128": 89, "Cl128–Al127–F116": 79, "Al104–F116–Al127": 108}, "imaginary_wavenumber_per_cm": 61, "bonded_neighbours_Å": {"Al104": "F113 1.67, F120 1.67, F116 1.74, Cl128 2.21", "F116": "Al104 1.74, Al127 1.99, Al96 2.37", "Al127": "C133 1.92, C129 1.92, F116 1.99, Cl128 2.38", "Cl128": "Al104 2.21, Al127 2.38"}, "bader_charges_e": {"Al104": 2.61, "F116": -0.93, "Al127": 2.39, "Cl128": -0.83}, "gap_eV": {"r²SCAN+rVV10": 6.0, "HSE06-D3(BJ)": 6.74}, "dipole_e_Å": 0.82, "other_bonds_since_the_reactants": "O73–Al104, O74–Al104, O79–Al104 and Al96–F116 parted"}, {"state": "the path's end", "is": "a minimum", "energy_eV": 0.71, "lengths_Å": {"Cl128–Al104": 2.07, "Al127–F116": 1.91, "Al127–Cl128": 3.76, "F116–Al104": 1.75}, "bonded_neighbours_Å": {"Al104": "F120 1.69, F113 1.70, F116 1.75, Cl128 2.07", "F116": "Al104 1.75, Al127 1.91", "Al127": "F115 1.88, F116 1.91, C129 1.93, C133 1.93", "Cl128": "Al104 2.07"}, "bader_charges_e": {"Al104": 2.59, "F116": -0.93, "Al127": 2.44, "Cl128": -0.81}, "gap_eV": {"r²SCAN+rVV10": 5.75, "HSE06-D3(BJ)": 6.53}, "dipole_e_Å": 0.47, "other_bonds_since_the_reactants": "F115–Al127 formed, and O73–Al104, O74–Al104, O79–Al104, Al96–F115 and Al96–F116 parted"}, {"state": "the surface after the step", "is": "a minimum", "lengths_Å": {"Cl128–Al104": 2.05}, "bonded_neighbours_Å": {"Al104": "F120 1.69, F113 1.71, F110 1.78, Cl128 2.05", "Cl128": "Al104 2.05"}, "bader_charges_e": {"Al104": 2.59, "Cl128": -0.8}, "gap_eV": {"r²SCAN+rVV10": 6.49, "HSE06-D3(BJ)": 7.53}, "band_edges_from_the_vacuum_eV": {"r²SCAN+rVV10": {"highest_filled": -8.24, "lowest_empty": -1.74}, "HSE06-D3(BJ)": {"highest_filled": -9.15, "lowest_empty": -1.62}}, "dipole_e_Å": 0.34, "other_bonds_since_the_reactants": "Al104–F110 formed, and O73–Al104, O74–Al104, O79–Al104 and Al95–F110 parted"}, {"state": "the leaving gas", "is": "a molecule of AlC₂H₆F", "lengths_Å": {"Al127–F116": 1.66}, "bonded_neighbours_Å": {"F116": "Al127 1.66", "Al127": "F116 1.66, C129 1.94, C133 1.94"}, "bader_charges_e": {"F116": -0.89, "Al127": 2.41}, "homo_lumo_gap_eV": {"r²SCAN+rVV10": 6.16, "HSE06-D3(BJ)": 6.69}}]}, "structures": {"about": "Positions in Å of the reacting groups and the atoms that hold them, with the vacuum along +z. The minima and saddles are r²SCAN+rVV10's. The slab is periodic in its plane, so two bonded atoms may be printed a cell apart.", "the path's start": "O73 1.11 0.96 10.24; O74 0.27 -1.44 10.25; O79 -1.39 0.48 10.25; Al96 -0.90 -2.60 11.15; Al104 0.01 0.01 11.49; F113 1.53 -0.33 12.29; F115 -2.08 -3.42 12.31; F116 -1.03 -1.15 12.34; F120 -0.48 1.48 12.30; Al127 -1.45 -1.19 15.14; Cl128 0.27 0.04 15.22; C129 -3.16 -0.27 15.23; H130 -3.10 0.75 14.86; H131 -3.96 -0.79 14.69; H132 -3.47 -0.22 16.28; C133 -1.16 -3.09 15.34; H134 -1.99 -3.70 14.97; H135 -0.25 -3.42 14.85; H136 -1.05 -3.32 16.41", "the saddle": "O73 1.16 1.00 10.24; O74 0.27 -1.50 10.25; O79 -1.44 0.50 10.25; Al96 -0.88 -2.62 10.98; Al104 0.10 0.11 12.72; F113 1.64 -0.44 12.36; F115 -2.05 -3.34 12.28; F116 -1.20 -1.05 12.73; F120 -0.44 1.65 12.39; Al127 -1.77 -1.33 14.61; Cl128 0.14 0.05 14.92; C129 -3.27 -0.22 15.07; H130 -3.14 0.82 14.77; H131 -4.21 -0.57 14.63; H132 -3.40 -0.23 16.15; C133 -1.29 -3.11 15.18; H134 -2.09 -3.82 14.97; H135 -0.38 -3.48 14.71; H136 -1.13 -3.11 16.27", "the path's end": "O73 1.18 1.03 10.18; O74 0.33 -1.47 10.17; O79 -1.45 0.49 10.22; Al96 -0.79 -2.57 10.83; Al104 0.17 0.20 13.29; F113 1.51 -0.36 12.42; F115 -2.21 -3.26 12.62; F116 -1.02 -1.07 13.09; F120 -0.45 1.53 12.44; Al127 -1.73 -2.42 14.23; Cl128 0.43 0.46 15.33; C129 -3.28 -1.66 15.09; H130 -3.55 -0.68 14.69; H131 -4.17 -2.30 14.99; H132 -3.10 -1.54 16.16; C133 -0.30 -3.41 15.06; H134 -0.29 -4.45 14.74; H135 0.69 -3.00 14.84; H136 -0.41 -3.41 16.15"}, "notes_on_the_results": {"doubts": ["By the surface after the step, Al104 has lost 3 further bonds and risen 1.8 Å. So this path also pulls that atom from its site, and says little about the step at a more open one.", "This path leaves the surface 1.72 eV above its lowest form, so its reaction energy, and any rise to its products, overstate what the exchange has to cost."]}, "run_times": ["search for a molecule's low forms with the learned potential OrbMol-v2, 2 runs (10 atoms): 18 to 21 s each on 8 vCPUs (AMD EPYC).", "search for the step's paths with the learned potential PET-MAD and D3(BJ) (136 atoms): 3,301 s on 16 vCPUs (AMD EPYC).", "r²SCAN+rVV10 relaxation, with the learned potential PET-MAD choosing the steps, 7 runs (126 to 136 atoms): 30 to 159 s each on 16 vCPUs (AMD EPYC, Intel Xeon).", "r²SCAN+rVV10 single point, with a search for lower electronic states, 10 runs (126 to 136 atoms): 41 to 120 s each on 16 vCPUs (AMD EPYC, Intel Xeon).", "r²SCAN+rVV10 relaxation of a molecule in the DFT code, with the learned potential PET-MAD choosing the steps, 3 runs (10 atoms): 19 to 23 s each on 8 vCPUs (AMD EPYC).", "r²SCAN+rVV10 single point of a molecule in the DFT code, with a search for lower electronic states, 5 runs (10 atoms): 26 to 55 s each on 8 vCPUs (AMD EPYC, Intel Xeon).", "r²SCAN+rVV10 search for saddles and their ends in the DFT code, with the learned potential PET-MAD choosing the steps (136 atoms): 1,101 s on 16 vCPUs (AMD EPYC).", "rev-vdW-DF2 single point of a molecule in the DFT code, with a search for lower electronic states, 4 runs (10 atoms): 16 to 37 s each on 8 vCPUs (AMD EPYC).", "RPBE single point of a molecule in the DFT code, with a search for lower electronic states, 4 runs (10 atoms): 9 to 16 s each on 8 vCPUs (AMD EPYC).", "HSE06-D3(BJ) single point of a molecule in the DFT code, with a search for lower electronic states, 4 runs (10 atoms): 29 to 37 s each on 8 vCPUs (AMD EPYC).", "ωB97M-V single point of a molecule in the DFT code, with a search for lower electronic states, 2 runs (10 atoms): 50 to 130 s each on 8 vCPUs (AMD EPYC, Intel Xeon).", "rev-vdW-DF2 single point, with a search for lower electronic states, 3 runs (126 atoms): 29 to 46 s each on 16 vCPUs (AMD EPYC).", "RPBE single point, with a search for lower electronic states, 3 runs (126 atoms): 21 to 27 s each on 16 vCPUs (AMD EPYC).", "HSE06-D3(BJ) single point, with a search for lower electronic states, 3 runs (126 atoms): 12 to 16 s each on one H200.", "ωB97M-V single point, with a search for lower electronic states (126 atoms): 22 s on one H100.", "rev-vdW-DF2 single points on 4 structures in the DFT code, with a search for lower electronic states (136 atoms): 153 s on 16 vCPUs (AMD EPYC).", "RPBE single points on 4 structures in the DFT code, with a search for lower electronic states (136 atoms): 92 s on 16 vCPUs (AMD EPYC).", "HSE06-D3(BJ) single points on 4 structures in the DFT code, with a search for lower electronic states (136 atoms): 65 s on one H200.", "ωB97M-V single points on 4 structures in the DFT code, with a search for lower electronic states (136 atoms): 98 s on one H200.", "r²SCAN+rVV10 force constants by finite differences in the DFT code, 5 runs (126 to 136 atoms): 279 to 853 s each on 16 vCPUs (AMD EPYC).", "r²SCAN+rVV10 force constants by finite differences in the DFT code, 2 runs (10 atoms): 210 to 241 s each on 8 vCPUs (AMD EPYC).", "search for bound states with the learned potential PET-MAD and D3(BJ) (136 atoms): 410 s on 16 vCPUs (AMD EPYC).", "ωB97M-V single point, with a search for lower electronic states, 2 runs (126 atoms): 25 to 28 s each on one H200.", "search for low forms with the learned potential PET-MAD and D3(BJ) (126 atoms): 1,350 s on 16 vCPUs (AMD EPYC).", "r²SCAN+rVV10 relaxation of a molecule in the DFT code, with the learned potential OrbMol-v2 choosing the steps, 2 runs (10 atoms): 19 to 28 s each on 16 vCPUs (AMD EPYC).", "a run of the DFT code that needed more memory, 2 runs (10 atoms): 33 to 49 s each on 8 vCPUs (AMD EPYC).", "ωB97M-V single point of a molecule in the DFT code, with a search for lower electronic states, 2 runs (10 atoms): 17 to 19 s each on one H200."]}